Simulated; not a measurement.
{"formula": "V2MnPd9", "space_group": "P4/mmm", "property": "electric field gradients and quadrupole couplings", "method": {"name": "r²SCAN", "program": "our DFT code", "known_error": "In our tests on 74 crystals, none a known magnet or with a U, 83 quadrupole couplings lay typically 10% from the measured ones, but small ones can be far off, and in four salts with nearly degenerate d orbitals Fe's Mössbauer splittings were mostly 1.6 to 3 times too large."}, "notes": ["The gradients are for atoms at rest. Vzz is the tensor's principal value of largest size. A coupling is the size of eQVzz/h, for the isotope's tabulated quadrupole moment Q (Stone, IAEA, INDC(NDS)-0833, 2021). A site's number counts its element's sites in the structure's order.", "The gradients are those of the magnetic state, whose order, uneven filling of the orbitals or slight distortion can give a site a gradient or an asymmetry that the structure's symmetry forbids. Where it makes a site's atoms differ, the largest is given. An NQR line leaves out the hyperfine field of that order, which would split it.", "The remaining notes are on the crystal's structure and ground state.", "r²SCAN can give a metal moments that are too large, or that the real one lacks, and can choose the wrong order."], "caution": "Some of these results are doubtful; see the notes after them.", "structure": {"cell": {"a": 3.867, "c": 11.78}, "sites": [["V", "2g", 0, 0, 0.3295], ["Mn", "1a", 0, 0, 0], ["Pd", "1c", 0.5, 0.5, 0], ["Pd", "2e", 0, 0.5, 0.5], ["Pd", "2h", 0.5, 0.5, 0.3358], ["Pd", "4i", 0, 0.5, 0.1718]], "relaxed_in": "r²SCAN", "starting_structure": "a calculated one from the Alexandria database"}, "values": {"sites": {"V": {"Vzz_1e21_V_per_m2": -1.73, "asymmetry": 0.0, "Vzz_axis": "along c", "isotope": "51V", "quadrupole_coupling_size_MHz": 2.17, "highest_NQR_line_MHz": 0.465}, "Mn": {"Vzz_1e21_V_per_m2": 0.61, "asymmetry": 0.0, "isotope": "55Mn", "quadrupole_coupling_size_MHz": 4.87, "highest_NQR_line_MHz": 1.46}, "Pd1": {"Vzz_1e21_V_per_m2": -4.42, "asymmetry": 0.0, "isotope": "105Pd", "quadrupole_coupling_size_MHz": 70.5, "highest_NQR_line_MHz": 21.1}, "Pd2": {"Vzz_1e21_V_per_m2": -5.02, "asymmetry": 0.03, "isotope": "105Pd", "quadrupole_coupling_size_MHz": 80.0, "highest_NQR_line_MHz": 24.0}, "Pd3": {"Vzz_1e21_V_per_m2": -7.16, "asymmetry": 0.0, "isotope": "105Pd", "quadrupole_coupling_size_MHz": 114, "highest_NQR_line_MHz": 34.3}, "Pd4": {"Vzz_1e21_V_per_m2": -5.15, "asymmetry": 0.36, "isotope": "105Pd", "quadrupole_coupling_size_MHz": 82.2, "highest_NQR_line_MHz": 24.1}}}, "ground_state": {"method": "r²SCAN", "program": "our DFT code", "energy_above_hull_meV_per_atom": 6, "magnetic_order": "antiferromagnetic"}, "notes_on_the_results": {"notes": ["At V, a coarser mesh of k-points changes the gradient by 10%.", "By Löwdin's projections, V's d orbitals hold 3.67 electrons, and dxy + dx²−y² − (dxz + dyz)/2 − dz² is −0.11, with z along the axis of Vzz. These counts move charge from anions to cations, so they compare only between sites with like neighbours, and to about 0.03 electron. A positive imbalance makes Vzz more positive, but uneven p orbitals, which aren't counted, often outweigh it.", "The gradient at Pd1, Pd2, Pd3 and Pd4 is what is left of large parts that cancel. In our repeats of gradients over 0.3 × 10²¹ V/m² that passed our other checks, our DFT code's and VASP's sizes differed by over a quarter at 3 of 36 sites of Pd and 12 of 55 of Pt.", "At Mn, Pd1, Pd2, Pd3 and Pd4, a coarser mesh of k-points may change the gradient by up to a quarter, or by 0.04 × 10²¹ V/m² where it is small."]}, "run_times": {"this_property": ["Our DFT code, r²SCAN single point with electric field gradients, 2 runs (24 atoms, spin-polarised): 36 s (243 k-points) and 2.1 min (576 k-points) on 16 vCPUs (AMD EPYC).", "Our DFT code, r²SCAN single point (24 atoms, 243 k-points, spin-polarised): 77 s on 16 vCPUs (AMD EPYC).", "Together these used 64 vCPU-minutes."]}}